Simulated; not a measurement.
{"formula": "Cs3DyEr2Te6", "space_group": "C2/m", "property": "relaxed structure and formation energy", "method": {"name": "r²SCAN+rVV10", "program": "our DFT code"}, "notes": ["A learned potential took the relaxation's first steps, and DFT finished it. No distortion of lower symmetry was looked for, except any that an order of spins or orbitals brings, so the crystal may be unstable against one.", "The values with spin–orbit coupling rest on a further run, with no atom moved. All the others leave it out. In our tests on six compounds, our DFT code and VASP differed by 0.01 eV per atom on average in the coupling's effect on the formation energy.", "The hull is built from a list of measured and predicted phases of these elements, in the same method. Most of those were relaxed by a learned potential and then loosely by DFT, which in a few left the potential's cell as it was.", "A label such as Cs1 counts that element's sites, in the structure's order.", "The formation energy is relative to bcc Cs, hcp Dy (taken without spin, though weak 5d moments would lower that metal by about 20 meV per atom in r²SCAN with 4f frozen), hcp Er (taken without spin, though weak 5d moments would lower that metal by about 20 meV per atom in r²SCAN with 4f frozen) and trigonal Te.", "Our list of phases has no other structure of this formula, so none was compared.", "Dy and Er are calculated as trivalent, with their 4f electrons held in the core, so those moments and levels are left out. Their PAW files are pslibrary's, regenerated with an added f projector that was set by agreement with VASP.", "Holding 4f in the core leaves false steps in formation energy from one lanthanide to the next. The energy above the hull mostly cancels these steps. A frozen 4f shell overstates the lanthanides' contraction. In our r²SCAN tests against measured cells, insulators' volumes were typically 2% too large with Pr or Nd and 1 to 2% too small with Dy to Tm, against 0.5% too large with Y, La or Lu.", "The gap in r²SCAN+rVV10 is typically 20 to 30% too narrow, by our tests.", "With spin–orbit coupling a gap in r²SCAN+rVV10 is usually too narrow, so it needn't be nearer the real one than the gap without.", "Its values with spin–orbit coupling are our DFT code's without it, plus the changes that VASP finds in r²SCAN, since our DFT code can't add it with our PAW files that hold 4f electrons in the core."], "values": {"formation_energy_eV_per_atom": -1.648, "energy_above_hull_meV_per_atom": 0, "band_gap_eV": 1.52, "gap_is_direct": false, "least_direct_gap_eV": 2.14, "density_g_per_cm3": 6.01, "volume_Å3_per_atom": 38.26, "magnetic_order_without_4f_moments": "none", "formation_energy_with_spin_orbit_eV_per_atom": -1.634, "band_gap_with_spin_orbit_eV": 1.21, "least_direct_gap_with_spin_orbit_eV": 1.96, "dimensions_of_bonding": 3, "is_polar": false, "nearest_neighbours_Å": {"Er–Te": 3.07, "Dy–Te": 3.09, "Cs–Te": 3.76}, "neighbours": {"Cs1": "6 Te (2 at 3.76 and 4 at 3.77 Å)", "Cs2": "6 Te (2 at 3.76 and 4 at 3.77 Å)", "Dy": "6 Te at 3.09 Å [DyTe₆ octahedron, angles 87 to 93°]", "Er": "6 Te at 3.07 Å [ErTe₆ octahedron, angles 87 to 93°]", "Te1": "2 Er at 3.07 Å, 1 Dy at 3.09 Å and 3 Cs (1 at 3.76 and 2 at 3.77 Å)", "Te2": "2 Er at 3.07 Å, 1 Dy at 3.09 Å and 3 Cs (1 at 3.76 and 2 at 3.77 Å)"}, "lowest_mixture_of_other_formulas": [{"formula": "CsErTe2", "space_group": "R-3m", "share_of_atoms": 0.667, "formation_energy_eV_per_atom": -1.641, "structure_is_by_analogy": true}, {"formula": "CsDyTe2", "space_group": "P6_3/mmc", "share_of_atoms": 0.333, "formation_energy_eV_per_atom": -1.663, "structure_is_by_analogy": true}], "energy_above_that_mixture_meV_per_atom": 0}, "structure": {"cell": {"a": 7.74, "b": 13.405, "c": 9.217, "beta": 106.25}, "sites": [["Cs", "2a", 0, 0, 0], ["Cs", "4g", 0, 0.3341, 0], ["Dy", "2d", 0, 0.5, 0.5], ["Er", "4h", 0, 0.1668, 0.5], ["Te", "4i", 0.228, 0, 0.6899], ["Te", "8j", 0.2311, 0.3323, 0.6903]], "relaxed_in": "r²SCAN+rVV10", "before_relaxation": {"source": "a calculated one from the Alexandria database", "space_group": "C2/m", "cell": {"a": 7.854, "b": 13.604, "c": 9.291, "beta": 106.37}, "sites": [["Cs", "2a", 0, 0, 0], ["Cs", "4g", 0, 0.3339, 0], ["Dy", "2d", 0, 0.5, 0.5], ["Er", "4h", 0, 0.1667, 0.5], ["Te", "4i", 0.2276, 0, 0.6884], ["Te", "8j", 0.2305, 0.3324, 0.6887]]}}, "notes_on_the_results": {"notes": ["Through its 6 Te, Dy shares edges with 6 Er. Through its 6 Te, Er shares edges with 3 Dy and 3 Er. That count leaves out Cs.", "No moments survive from a start with parallel spins.", "The band gap is indirect, from Γ to the zone-boundary point k = (0.5, 0.5, −0.5). The least direct gap lies at a point near k = (0.51, 0.29, −0.45). Here k is in the reciprocal axes of the conventional cell.", "In VASP's r²SCAN, the gap with spin–orbit coupling is 1.26 eV, against 1.57 eV without it. Its band edges weren't searched for again with spin–orbit coupling, so its gap with that may be too wide."], "on_the_method": {"known_error": "On compounds with a large volume per atom in our tests, it missed measured formation enthalpies by 0.06 eV per atom and volumes by 1.7% on average. Its competing phases and elements may have used any of our builds. Put on one zero, their energies agreed within 0.13 meV per atom in nine of ten, but about one magnetic run in fifty ended in another state."}}, "run_times": {"relaxation_and_ground_state": ["The learned potential PET-OMat, first guess at the structure, which DFT may not use (12 atoms): 6 s on 4 vCPUs (Intel Xeon).", "Our DFT code, r²SCAN+rVV10 single point (12 atoms, 3×3×3 k-mesh, spin-polarised): 38 s on 4 vCPUs (Intel Xeon).", "Our DFT code, r²SCAN+rVV10 relaxation, 2 runs (12 atoms): 8 s (100 k-points, 2 steps) and 14 s (3×3×3 k-mesh, 5 steps) on 16 vCPUs.", "Our DFT code, r²SCAN+rVV10 single point with band energies, 3 runs (12 atoms, 3×3×3 k-mesh): from 10 s (bands at 65 k-points) to 19 s (bands at 49 k-points) on 16 vCPUs, summing to 42 s.", "Our DFT code, r²SCAN+rVV10 single point with band energies (12 atoms, 3×3×3 k-mesh, bands at 8 k-points): 24 s on 4 vCPUs (Intel Xeon)."]}}